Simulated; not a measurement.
{"formula": "Mn3CrO6", "space_group": "R-3", "property": "lattice thermal conductivity", "of": {"temperature_K": 600}, "method": {"name": "the phonons' Boltzmann equation with three-phonon, four-phonon and isotope scattering but none by spins, and wave-like tunnelling between branches, on forces from r²SCAN+U", "program": "The DFT code, phono3py 4.13 and FourPhonon 1.3, with our own scripts for the force constants", "known_error": "In our test of r²SCAN near 300 K on 7 crystals with such strongly damped phonons, it was typically a factor of 1.4 from the measured value, and mostly too low. None of those was a metal or a magnet, or held hydrogen."}, "notes": ["The crystal is taken as perfectly ordered, and any mixing of its elements on one kind of site, as in a solid solution, would usually lower the conductivity, and greatly if their masses differ widely.", "The conductivity is a mean over directions, for the perfect lattice as it is at 0 K, whether or not that survives to this temperature.", "The force constants were fitted to the forces in 70 randomly displaced supercells, with Born charges found by perturbation theory with PBEsol+U, on the crystal as relaxed in that, with a U of 2.8 eV on Cr and 3.9 eV on Mn.", "The forces are those of the ferromagnetic state that was calculated, at 0 K. Heat that the spins carry is left out, and so is their scattering of phonons. That scattering would lower the lattice's part, above all where the spins are disordered. In our test at 300 K, MnF₂, MnO and MnTe, and NiO and Fe₂O₃ with a U, came out at 0.7 to 1.4 times their measured conductivities, but Cr₂O₃ at 3.4 times.", "The strongest bonds set the cubic forces' share, which says little of a loosely held atom.", "The carriers' medians are weighted by the heat that each mode carries, and that of the free path needn't be the product of the other two. These medians follow whichever modes still carry the heat, so more scattering can raise them.", "Branches are counted from the lowest at each wavevector.", "The phonons' mesh has 375 wavevectors, and a listed mode's share of the heat is that of all its equivalent wavevectors together. The modes nearest Γ also stand for the longer waves that the mesh misses, so their shares, and those of the lowest frequencies, depend on the mesh.", "Tunnelling between branches is in the conductivity, and is left out of the shares of the heat and of the medians.", "The heat capacity and the diffusivity too are the vibrations' alone.", "Wavevectors q are in the reciprocal axes of the conventional cell.", "The remaining notes are on the crystal's structure and ground state.", "In our tests on oxides, the gap in r²SCAN with a U missed measured ones by 0.5 eV on average, and was about as often too wide as too narrow.", "r²SCAN+U can choose the wrong magnetic order, or give one to a crystal that really has none."], "caution": "Some of these results are doubtful; see the notes after them.", "values": {"conductivity_W_per_m_K": 3.7, "conductivity_by_axis_W_per_m_K": {"a": 3.8, "b": 3.8, "c": 3.7}, "isotopically_pure_conductivity_W_per_m_K": 3.7, "conductivity_in_100_nm_grains_W_per_m_K": 2.9, "conductivity_by_axis_within_one_100_nm_grain_W_per_m_K": {"a": 3.0, "b": 3.0, "c": 2.8}, "frequency_below_which_heat_is_carried_in_100_nm_grains_cm-1": {"50%": 85, "90%": 265}, "percent_of_heat_by_the_lowest_three_branches_in_100_nm_grains": 68, "lattice_thermal_diffusivity_mm2_per_s": 1.0, "isochoric_heat_capacity_MJ_per_m3_K": 3.74, "heat_carriers": {"median_free_path_nm": 28, "median_speed_km_per_s": 4.1, "median_lifetime_ps": 4.6, "percent_of_heat_capacity_that_carries_half_the_heat": 0.26}, "frequency_below_which_heat_is_carried_cm-1": {"50%": 70, "90%": 228}, "percent_of_heat_by_frequency_cm-1": {"0 to 50": 33, "50 to 100": 40, "100 to 150": 8, "150 to 200": 5, "200 to 250": 5, "250 to 300": 2, "300 to 350": 2, "over 350": 4}, "percent_of_heat_by_branch": {"1": 32, "2": 24, "3": 20, "4": 2, "5": 2, "6": 2, "7 to 60": 18}, "modes_that_carry_the_most_heat": [{"branch": 1, "at": "q = (1/5, 0, 0)", "equivalent_wavevectors": 6, "frequency_cm-1": 39, "speed_km_per_s": 4.3, "lifetime_ps": 28, "percent_of_heat": 11.7}, {"branch": 3, "at": "q = (1/5, 0, 0)", "equivalent_wavevectors": 6, "frequency_cm-1": 70, "speed_km_per_s": 7.5, "lifetime_ps": 5.2, "percent_of_heat": 6.4}, {"branch": 2, "at": "q = (1/5, 0, 0)", "equivalent_wavevectors": 6, "frequency_cm-1": 41, "speed_km_per_s": 4.5, "lifetime_ps": 12, "percent_of_heat": 5.4}, {"branch": 3, "at": "q = (0, 0, 1/5)", "equivalent_wavevectors": 2, "frequency_cm-1": 52, "speed_km_per_s": 7.4, "lifetime_ps": 15, "percent_of_heat": 4.6}, {"branch": 3, "at": "q = (1/5, 0, 1/5)", "equivalent_wavevectors": 6, "frequency_cm-1": 88, "speed_km_per_s": 7.2, "lifetime_ps": 4.1, "percent_of_heat": 3.8}, {"branch": 1, "at": "q = (0, 0, 1/5)", "equivalent_wavevectors": 2, "frequency_cm-1": 31, "speed_km_per_s": 4.4, "lifetime_ps": 33, "percent_of_heat": 3.6}, {"branch": 2, "at": "q = (0, 0, 1/5)", "equivalent_wavevectors": 2, "frequency_cm-1": 31, "speed_km_per_s": 4.4, "lifetime_ps": 33, "percent_of_heat": 3.6}, {"branch": 3, "at": "q = (0, 1/5, 1/5)", "equivalent_wavevectors": 6, "frequency_cm-1": 91, "speed_km_per_s": 7.4, "lifetime_ps": 3.8, "percent_of_heat": 3.6}], "heat_capacity_weighted_anharmonic_linewidth_percent_of_frequency": 4.0, "cubic_forces_at_classical_thermal_displacements_percent_of_harmonic": 20, "four_phonon_percent_of_heat_carrying_phonons_scattering": 13, "tunnelling_percent_of_conductivity": 24}, "structure": {"cell": {"a": 8.611, "c": 9.589}, "sites": [["Mn", "18f", 0.0376, 0.2796, 0.2011], ["Cr", "3a", 0, 0, 0], ["Cr", "3b", 0, 0, 0.5], ["O", "18f", 0.0028, 0.1983, 0.3929], ["O", "18f", 0.0035, 0.1804, 0.873]], "relaxed_in": "r²SCAN+U (U = 1.7 eV on Mn and 1 eV on Cr)", "starting_structure": "a calculated one from the Open Quantum Materials Database"}, "ground_state": {"method": "r²SCAN+U", "program": "dft", "energy_above_hull_meV_per_atom": 67, "magnetic_order": "ferromagnetic"}, "notes_on_the_results": {"notes": ["The conductivity would be 13% higher without four-phonon scattering, and unchanged in the relaxation-time approximation.", "Our own correction for the longest sound waves, which phono3py's mesh samples poorly, gives 16% of the conductivity.", "The grains' walls are taken to scatter every phonon. The conductivity in grains includes 0.89 W/(m K) of tunnelling, which was calculated again with the walls' scattering added to the modes' widths. The values by axis within one grain include tunnelling.", "Tunnelling isn't calculated again for the mean values without four-phonon scattering and with one isotope of each element, but is held at 0.89 W/(m K).", "By the fitted force constants, the lowest optical mode at Γ is 106 cm⁻¹, with 87% of its kinetic energy on Mn; and the lowest mode of the waves that double the cell, at q = (1/2, 0, 1/2), is 96 cm⁻¹, with 84% of its kinetic energy on Mn. A mode can be low because its atoms are heavy, so these shares needn't show which atom is held most loosely.", "At 600 K its phonons are strongly damped. Heat then also shifts their frequencies, which is left out, and can change the value by a third or more.", "A separate calculation of its harmonic spectrum, by frozen waves, found no imaginary mode at its own wavevectors.", "The remaining notes are on the crystal's structure and ground state.", "The crystal lies 67 meV per atom above another structure of this formula, one from our own calculations in space group Ia-3."]}, "run_times": {"this_property": ["Drawing of randomly displaced supercells: 3 s on 4 vCPUs (AMD EPYC).", "r²SCAN+U single point, 74 runs (spin-polarised): from 22 s (60 atoms, 2×2×2 k-mesh) to 2.0 min (100 atoms, 16 k-points) on 16 vCPUs (AMD EPYC), summing to 63 min.", "PBEsol+U single point, 4 runs (20 atoms, spin-polarised): from 7 s (32 k-points, light settings) to 13 s (54 k-points) on 4 vCPUs (AMD EPYC), summing to 40 s.", "PBEsol+U single point, 2 runs (20 atoms, spin-polarised): 8 s (196 k-points) and 17 s (256 k-points) on 16 vCPUs (AMD EPYC).", "PBEsol+U search for the lowest filling of the orbitals, 2 runs (20 atoms, 3×3×3 k-mesh, spin-polarised, light settings): 9 to 17 s each on 4 vCPUs (AMD EPYC).", "PBEsol+U relaxation (20 atoms, 108 k-points, spin-polarised, 6 steps): 12 s on 16 vCPUs (AMD EPYC).", "PBEsol+U single point with band energies, 3 runs (20 atoms, 196 k-points, spin-polarised): from 14 s (bands at 39 k-points) to 20 s (bands at 113 k-points) on 16 vCPUs (AMD EPYC), summing to 49 s.", "PBEsol+U DFPT permittivity and Born charges with their ground state (20 atoms, 196 k-points, further k-points of its own for the field's response, spin-polarised): 1.9 min on 16 vCPUs (AMD EPYC).", "phono3py and FourPhonon, phonon Boltzmann transport with three-phonon scattering and randomly sampled four-phonon processes, after a fit of force constants to given forces (20 atoms, 375 three-phonon q-points): 4.8 min on 16 vCPUs (AMD EPYC).", "Together these used 19 vCPU-hours."]}}